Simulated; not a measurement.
{"formula": "ScMnP", "space_group": "Pnma", "property": "plasma frequency and Fermi velocity", "method": {"name": "r²SCAN", "program": "The DFT code and BoltzTraP2 26.3.1", "known_error": "In our tests on 28 metals, its plasma frequencies missed the measured ones by 13% in the median and were mostly too high, most of all in the magnets Fe and FeSn, at 1.7 and 2.6 times the measured."}, "notes": ["BoltzTraP2 interpolated the bands from 495 irreducible k-points. The sums over the Fermi surface are at 300 K, without spin–orbit coupling. The plasma frequency is Drude's, unscreened. All electrons are taken to have one mean free path λ, which isn't calculated. Correlations that make electrons heavier are left out.", "These are the figures of the magnetic order that is given, and can change much with that order.", "The remaining notes are on the crystal's structure and ground state.", "r²SCAN can give a metal moments that are too large, or that the real one lacks, and can choose the wrong order.", "r²SCAN's large moments on Mn made several metals' volumes over 5% too large in our tests."], "structure": {"cell": {"a": 6.549, "b": 3.723, "c": 7.543}, "sites": [["Sc", "4c", 0.0361, 0.25, 0.1731], ["Mn", "4c", 0.1327, 0.25, 0.5563], ["P", "4c", 0.2572, 0.25, 0.8688]], "relaxed_in": "r²SCAN", "starting_structure": "a calculated one from the Open Quantum Materials Database"}, "values": {"plasma_frequency_eV": 1.58, "rms_fermi_velocity_1e5_m_per_s": 2.43, "resistivity_times_mean_free_path_1e-16_ohm_m2": 53.9, "lowest_plasma_frequency_eV": 1.27, "highest_plasma_frequency_eV": 1.76, "resistivity_times_mean_free_path_along_best_axis_1e-16_ohm_m2": 46.7, "resistivity_times_mean_free_path_along_worst_axis_1e-16_ohm_m2": 68.9, "spin_polarisation_of_current_percent": -45}, "ground_state": {"method": "r²SCAN", "program": "dft", "energy_above_hull_meV_per_atom": 26, "magnetic_order": "ferromagnetic"}, "notes_on_the_results": {"notes": ["The plasma frequency is 1.76 eV along b, 1.65 along c and 1.27 along a, with a root mean square of 1.58.", "The resistivity times λ is 46.7 × 10⁻¹⁶ Ω m² along c, 50.6 along b and 68.9 along a, with a harmonic mean of 53.9.", "The mean plasma frequency is 0.83 eV for the majority spin and 1.34 eV for the minority spin, which add in squares. In these sums the two spins have 0.02 and 0.23 states per eV and atom, with root-mean-square velocities of 4.97 and 2.14 × 10⁵ m/s. With one relaxation time, the current's spin polarisation is 45%, in favour of the minority spin."]}, "run_times": {"this_property": ["r²SCAN single point with band energies, 5 runs (12 atoms, 480 k-points, spin-polarised): from 20 s (bands at 84 k-points) to 37 s (bands at 320 k-points) on 16 vCPUs (AMD EPYC), summing to 2.4 min.", "BoltzTraP2, band interpolation and Boltzmann transport, 3 runs (12 atoms): from 3 s (12 bands, 84 irreducible k-points) to 4 s (13 bands, 495 irreducible k-points) on 4 vCPUs (AMD EPYC), summing to 10 s.", "Together these used 39 vCPU-minutes."]}}